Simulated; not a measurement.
{"formula": "C11H10AuCl4N", "space_group": "P-1", "property": "refractive index and optical absorption", "method": {"name": "r²SCAN+rVV10 by independent particles, moved to HSE06's gap, without excitons, local fields, phonons or spin–orbit coupling", "program": "dft", "known_error": "In our tests on three crystals of molecules or rare-gas atoms the refractive index was 6 to 9% too high, partly because their relaxed cells are denser than the measured ones."}, "notes": ["Local fields, which are strong in a molecule or a molecular ion, would lower the index most along its bonds, and can halve the birefringence. If p, d or f levels of Au form a band edge, spin–orbit coupling mixes them, which can brighten a weak or forbidden transition, though not one that parity forbids, and can shrink the spread between polarisations.", "The onsets rest on HSE06's gap, which is too narrow in such crystals, and leave out excitons, which lower a real edge and so take back much of that error, or reverse it. In our two tests, that gap lay 0.3 and 0.4 eV above the measured edge of absorption.", "Coordinates of k are in the reciprocal axes of the conventional cell."], "caution": "Some of these results are doubtful; see the notes after them.", "values": {"refractive_index_at_long_wavelengths": 1.97, "electronic_permittivity": 3.87, "refractive_index_at_589_nm": 2.08, "refractive_index_at_589_nm_by_polarisation": {"at 33° from c": 1.64, "at 42° from b": 2.21, "at 43° from a": 2.34}, "birefringence_at_long_wavelengths": 0.566, "birefringence_at_589_nm": 0.701, "abbe_number": null, "onset_of_direct_absorption_at_1_per_μm_eV": 2.62, "onset_above_band_gap_eV": 0.86, "onset_of_direct_absorption_at_10_per_μm_eV": 3.29, "direct_absorption_at_589_nm_per_μm": 0.23, "efficiency_of_an_ideal_solar_cell_0.5_μm_thick_by_direct_absorption_percent": 11.0}, "structure": {"cell": {"a": 7.745, "b": 8.363, "c": 10.688, "alpha": 91.29, "beta": 107.41, "gamma": 98.28}, "sites": [["N", "2i", 0.151, 0.2852, 0.1403], ["H", "2i", 0.0544, 0.3532, 0.5642], ["H", "2i", 0.0677, 0.1235, 0.4186], ["H", "2i", 0.1289, 0.7423, 0.9515], ["H", "2i", 0.1466, 0.4674, 0.8567], ["H", "2i", 0.1375, 0.6972, 0.2852], ["H", "2i", 0.157, 0.1752, 0.0997], ["H", "2i", 0.3382, 0.5155, 0.7066], ["H", "2i", 0.3479, 0.7672, 0.456], ["H", "2i", 0.3698, 0.0669, 0.409], ["H", "2i", 0.4271, 0.3086, 0.2341], ["Au", "2i", 0.3801, 0.0708, 0.8369], ["C", "2i", 0.0115, 0.6631, 0.8871], ["C", "2i", 0.0176, 0.5133, 0.8335], ["C", "2i", 0.1429, 0.5777, 0.247], ["C", "2i", 0.186, 0.326, 0.561], ["C", "2i", 0.193, 0.1969, 0.4792], ["C", "2i", 0.3083, 0.3684, 0.2192], ["C", "2i", 0.3109, 0.5199, 0.2766], ["C", "2i", 0.3465, 0.4189, 0.6404], ["C", "2i", 0.3622, 0.1645, 0.4746], ["C", "2i", 0.4774, 0.7415, 0.4478], ["C", "2i", 0.4823, 0.6143, 0.3623], ["Cl", "2i", 0.0837, 0.0859, 0.8314], ["Cl", "2i", 0.2816, 0.8369, 0.7012], ["Cl", "2i", 0.3225, 0.943, 0.1549], ["Cl", "2i", 0.4804, 0.3077, 0.9687]], "relaxed_in": "r²SCAN+rVV10", "starting_structure": "a measured one from the Crystallography Open Database"}, "ground_state": {"method": "r²SCAN+rVV10", "program": "dft", "energy_above_hull_meV_per_atom": 164, "magnetic_order": "none"}, "notes_on_the_results": {"notes": ["Every transition is moved up by 0.69 eV, which makes the least direct gap 1.77 eV, as in HSE06. That is also its band gap, to within 0.02 eV.", "The transition across r²SCAN+rVV10's least direct gap, at the zone-boundary point k = (0, 0.5, −0.5), is forbidden or nearly so: its Kane energy 2|p|²/m is under 0.01 eV. The first transition at that point whose mean Kane energy is 1 eV or more lies 1.59 eV higher.", "Direct absorption that is under 1 per μm, but can still matter in a thick piece, begins at the least direct gap of 1.77 eV.", "Some polarisation reaches 1 per μm at 2.40 eV, and at 3.67 eV all of them do, a spread of 1.28 eV. The first polarisation lies at 31° from b and the last at 33° from c, 83° apart. In between, the strongest absorption falls back to 1.8 per μm, at 2.58 eV.", "Up to 9 eV, the mean ε₂, smoothed by 0.1 eV, has 6 peaks, of which the lowest in energy and the most prominent are 2.7 at 3.7 eV, 4.7 at 4.9 eV, 4.4 at 5.8 eV and 3.2 at 6.4 eV.", "Light of 589 nm lies above the direct gap, so the index there is the real part of a complex one, which we haven't tested and which can change fast with the wavelength. The mean index rises by 0.1067 from 656 to 486 nm, for an Abbe number of 10.2, which doesn't count, since the crystal absorbs at or near those wavelengths.", "Sunlight (AM1.5G) offers 20.7 mA/cm² above the band gap of 1.76 eV, of which a film 500 nm thick on a mirror, with no reflection at its front, absorbs 8.3. With only the radiative loss of a perfect absorber with that gap, a film's efficiency would be 11.0%.", "Spin–orbit coupling, which is left out, widens the least direct gap by 0.07 eV, and may move the onsets by as much.", "The remaining notes are on the crystal's structure and ground state.", "Its volume ends 6% smaller than in the measured structure from which it began. The calculation leaves out thermal and zero-point expansion.", "In our tests on crystals of molecules, so narrow a gap in r²SCAN+rVV10 was typically 25 to 40% narrower than HSE06's."]}, "run_times": {"this_property": ["HSE06 single point with band energies (54 atoms, 18 k-points, bands at 8 k-points): 43 s on 32 vCPUs (Intel Xeon).", "r²SCAN+rVV10 single point with independent-particle optics (54 atoms, 32 k-points, 16-point k-mesh for the optics, 253 bands, k·p interpolation between the k-points): 2.1 min on 16 vCPUs (Intel Xeon).", "r²SCAN+rVV10 single point with independent-particle optics (54 atoms, 32 k-points, 1 k-point for the optics, 67 empty bands): 40 s on 16 vCPUs (Intel Xeon).", "Together these used 67 vCPU-minutes."]}}